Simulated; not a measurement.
{"formula": "Cd2Br3F", "space_group": "C2/m", "property": "relaxed structure and formation energy", "method": {"name": "r²SCAN+rVV10", "program": "dft", "known_error": "On layered crystals in our tests, it missed measured formation enthalpies by 0.08 eV per atom and volumes by 1.9% on average. Its competing phases and elements may have used any of our builds. Put on one zero, their energies agreed within 0.13 meV per atom in nine of ten, but about one magnetic run in fifty ended in another state."}, "notes": ["A learned potential took the relaxation's first steps, and DFT finished it. No distortion of lower symmetry was looked for, except any that an order of spins or orbitals brings, so the crystal may be unstable against one.", "The hull is built from a list of measured and predicted phases of these elements, in the same method. Most of those were relaxed by a learned potential and then loosely by DFT, which in a few left the potential's cell as it was.", "A label such as Cd1 counts that element's sites, in the structure's order.", "The formation energy is relative to hcp Cd, solid Br₂ and F₂ molecules.", "Our list of phases has no other structure of this formula, so none was compared.", "The gap of a halide in r²SCAN+rVV10 is typically 25 to 35% too narrow, by our tests."], "structure": {"cell": {"a": 17.014, "b": 3.879, "c": 12.653, "beta": 126.3}, "sites": [["Cd", "4i", 0.2174, 0, 0.0981], ["Cd", "4i", 0.2752, 0, 0.6484], ["Br", "4i", 0.0993, 0, 0.1776], ["Br", "4i", 0.3582, 0, 0.5138], ["Br", "4i", 0.3769, 0, 0.0997], ["F", "4i", 0.2272, 0, 0.7792]], "relaxed_in": "r²SCAN+rVV10", "before_relaxation": {"source": "a calculated one from the Alexandria database", "space_group": "C2/m", "cell": {"a": 18.208, "b": 3.95, "c": 13.06, "beta": 124.19}, "sites": [["Cd", "4i", 0.2208, 0, 0.1012], ["Cd", "4i", 0.2743, 0, 0.6481], ["Br", "4i", 0.1112, 0, 0.1862], ["Br", "4i", 0.347, 0, 0.5062], ["Br", "4i", 0.3656, 0, 0.0866], ["F", "4i", 0.2283, 0, 0.7791]]}}, "values": {"formation_energy_eV_per_atom": -1.369, "energy_above_hull_meV_per_atom": 49, "cohesive_energy_eV_per_atom": 2.7, "band_gap_eV": 3.38, "gap_is_direct": false, "least_direct_gap_eV": 3.4, "density_g_per_cm3": 4.77, "volume_Å3_per_atom": 28.04, "magnetic_order": "none", "dimensions_of_bonding": 2, "is_polar": false, "nearest_neighbours_Å": {"Cd–F": 2.24, "Cd–Br": 2.7}, "neighbours": {"Cd1": "2 F at 2.31 Å (114° apart) and 4 Br (1 at 2.70, 1 at 2.73 and 2 at 2.80 Å) [CdF₂Br₄ octahedron, angles 79 to 114°]", "Cd2": "1 F at 2.24 Å and 5 Br (4 at 2.76 and 1 at 2.78 Å) [CdFBr₅ octahedron, angles 82 to 93°]", "Br1": "3 Cd (1 at 2.73 and 2 at 2.76 Å)", "Br2": "3 Cd (2 at 2.76 and 1 at 2.78 Å)", "Br3": "3 Cd (1 at 2.70 and 2 at 2.80 Å)", "F": "3 Cd (1 at 2.24 and 2 at 2.31 Å)"}, "shortest_distances_of_other_pairs_Å": {"Cd–Cd": 3.69}, "lowest_mixture_of_other_formulas": [{"formula": "CdBr2", "space_group": "P6_3mc", "share_of_atoms": 0.75, "formation_energy_eV_per_atom": -1.048, "structure_is_from": "the Materials Project"}, {"formula": "CdF2", "space_group": "Fm-3m", "share_of_atoms": 0.25, "formation_energy_eV_per_atom": -2.529, "structure_is_from": "the Materials Project"}], "energy_above_that_mixture_meV_per_atom": 49}, "notes_on_the_results": {"notes": ["Through its 4 Br and 2 F, Cd1 shares edges with 6 Cd. Through its 5 Br and 1 F, Cd2 shares edges with 6 Cd.", "The strongest bonds, judged by their lengths, form layers, and the shortest contact between those is Br–Br at 3.69 Å.", "No moments survive from a start with parallel spins.", "The band gap is indirect, from the zone-boundary point k = (0, 0, 0.5) to Γ. The least direct gap lies at Γ. Here k is in the reciprocal axes of the conventional cell."]}, "run_times": {"relaxation_and_ground_state": ["The learned potential PET-MAD, first guess at the structure, which DFT may not use (12 atoms): 16 s on 4 vCPUs (AMD EPYC).", "r²SCAN+rVV10 single point (12 atoms, 36 k-points, spin-polarised): 17 s on 4 vCPUs (AMD EPYC).", "r²SCAN+rVV10 relaxation, 2 runs (12 atoms): 8 s (120 k-points, 2 steps) and 15 s (36 k-points, 7 steps) on 16 vCPUs (Intel Xeon).", "r²SCAN+rVV10 single point with band energies (12 atoms, 36 k-points, bands at 61 k-points): 9 s on 16 vCPUs (AMD EPYC).", "r²SCAN+rVV10 single point with band energies (12 atoms, 36 k-points, bands at 10 k-points): 10 s on 4 vCPUs (AMD EPYC).", "Together these used 11 vCPU-minutes."]}}